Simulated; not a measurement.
{"formula": "VNiRuGa", "space_group": "F-43m", "property": "Mössbauer parameters", "of": {"nucleus": "99Ru"}, "method": {"name": "r²SCAN", "program": "dft", "known_error": "In our tests its isomer shifts missed 11 measured ones by 0.06 mm/s on average, of a range of 1.9."}, "notes": ["The parameters are for atoms at rest. Velocities are for the γ ray of 89.4 keV.", "The hyperfine field rests on the calculated magnetic order, leaves out its orbital and dipolar parts, which can be as large, and isn't given as a value. In our tests on two oxides, with parallel spins, it was 0.9 and 2.9 times the measured one.", "The isomer shift is against Ru metal, from the density at the nucleus by a straight line that is fitted to the measured shifts of 11 sites. Four of those are complex ions, which we calculated in salts of our own choice.", "The remaining notes are on the crystal's structure and ground state.", "r²SCAN can give a metal moments that are too large, or that the real one lacks, and can choose the wrong order."], "values": {"sites": {"Ru": {"isomer_shift_mm_per_s": -0.2, "quadrupole_coupling_mm_per_s": 0, "contact_hyperfine_field_T": null}}}, "structure": {"cell": {"a": 5.898}, "sites": [["V", "4a", 0, 0, 0], ["Ni", "4c", 0.25, 0.25, 0.25], ["Ru", "4d", 0.75, 0.75, 0.75], ["Ga", "4b", 0.5, 0.5, 0.5]], "relaxed_in": "r²SCAN", "starting_structure": "a calculated one from the Open Quantum Materials Database"}, "ground_state": {"method": "r²SCAN", "program": "dft", "energy_above_hull_meV_per_atom": 52, "magnetic_order": "ferromagnetic"}, "notes_on_the_results": {"notes": ["At Ru the calculation gives a contact hyperfine field of +23.0 T, counted as positive along the crystal's net spin moment.", "By Löwdin's projections, Ru's d orbitals hold 7.50 electrons. These counts move charge from anions to cations, so they compare only between sites with like neighbours, and to about 0.03 electron."]}, "run_times": {"this_property": ["r²SCAN single point with electric field gradients (4 atoms, 27×27×27 k-mesh, spin-polarised): 67 s on 16 vCPUs (Intel Xeon).", "r²SCAN single point with electric field gradients (4 atoms, 20×20×20 k-mesh, spin-polarised): 2.2 min on 4 vCPUs (Intel Xeon).", "r²SCAN single point (4 atoms, 16×16×16 k-mesh, spin-polarised): 71 s on 4 vCPUs (Intel Xeon).", "Together these used 32 vCPU-minutes."]}}